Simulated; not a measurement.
{"formula": "MgCdS2", "space_group": "Cm", "property": "large polarons", "method": {"name": "r²SCAN, by Fröhlich's model and Feynman's solution of it, from the band masses, the Born charges and the vibrations at Γ", "program": "dft", "known_error": "In our tests on six simple semiconductors and halides, the electrons' coupling lay within 20% of the value that follows from measurements in five (listed by Devreese, arXiv:cond-mat/0004497) and was half of it in CuCl (whose measured phonon we took from memory), and holes, edges of d or f bands and compounds of Pb, Bi or Po weren't tested."}, "notes": ["Masses are in electron masses, at the polar phonons' energy from each band edge, and α is the Fröhlich coupling. The model leaves out short-range forces, which can trap a carrier whatever its α.", "The remaining notes are on the crystal's structure and ground state.", "The gap in r²SCAN is typically 20 to 30% too narrow, by our tests."], "structure": {"cell": {"a": 13.527, "b": 4.083, "c": 7.053, "beta": 100.11}, "sites": [["Mg", "2a", 0, 0, 0], ["Mg", "2a", 0.2528, 0, 0.754], ["Cd", "2a", 0.5027, 0, 0.5044], ["Cd", "2a", 0.7496, 0, 0.2451], ["S", "2a", 0.0692, 0, 0.7013], ["S", "2a", 0.3116, 0, 0.4454], ["S", "2a", 0.5583, 0, 0.178], ["S", "2a", 0.816, 0, 0.9287]], "relaxed_in": "r²SCAN", "starting_structure": "a calculated one from the Alexandria database"}, "values": {"electron_frohlich_coupling": 0.794, "electron_polaron_binding_meV": 33, "electron_polaron_mass_m_e": 0.28, "hole_frohlich_coupling": 1.69, "hole_polaron_binding_meV": 72, "hole_polaron_mass_m_e": 1.4, "mean_longitudinal_polar_phonon_meV": 41}, "ground_state": {"method": "r²SCAN", "program": "dft", "energy_above_hull_meV_per_atom": 17, "magnetic_order": "none"}, "notes_on_the_results": {"notes": ["ε∞ is 4.51 and ε₀ is 7.50, and 1/ε∞ − 1/ε₀, as a mean over directions, is 0.0883. The longitudinal polar modes that screen most lie between 32 and 49 meV.", "Electrons, at Γ: the conductivity mass is 0.24, and α uses ⟨√m⟩² = 0.24. Summed over the polar modes, α is 0.79, and with a mean phonon of 41 meV the length √(ħ/2mω) is 19.6 Å. The polaron is bound by 33.2 meV, and its mass is 0.28.", "Holes, at Γ: the conductivity mass is 0.89, and α uses ⟨√m⟩² = 1.1. Summed over the polar modes, α is 1.69, and with a mean phonon of 41 meV the length √(ħ/2mω) is 9.2 Å. The polaron is bound by 71.5 meV, and its mass is 1.4. With the band's anisotropy, the coupling adds to the polaron's mass, to first order, as α = 2.43 would in a round band. By direction and band, the masses run from about 0.24 to 6.7 or more, so one mass stands for them only roughly.", "Each band within 0.12 eV of an edge is calculated out to 0.4 Å⁻¹ from it, and interpolated smoothly between the calculated directions. The conductivity mass is from the carriers' mean squared speed in those bands, by Boltzmann's weights. Their kT is set to two fifths of the phonons' energy, so that a parabolic band's current would be carried at that energy.", "For the coupling and the range of masses, a band is taken as a parabola in each direction, which understates α and the polaron's mass where it flattens further out. Where it doesn't reach the phonons' energy, the parabola is fitted where it comes nearest to that, and is rough. In the coupling, a split-off band counts by its Boltzmann factor at 300 K, or is left out if it's over 0.04 eV away and flat in some direction. A polaron's mass is the conductivity mass times the factor that Feynman's whole solution gives for the ellipsoid that best fits its band."]}, "run_times": {"this_property": ["r²SCAN DFPT Γ-point phonons, permittivity and Born charges with their ground state (8 atoms, 80 k-points, further k-points of its own for the field's response): 37 s on 16 vCPUs (AMD EPYC).", "r²SCAN single point with band energies (8 atoms, 60 k-points, bands at 105 k-points): 19 s on 4 vCPUs (AMD EPYC).", "Together these used 11 vCPU-minutes."]}}